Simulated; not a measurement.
{"formula": "Y8GeTe3S3", "space_group": "R-3m", "property": "band gap", "method": {"name": "HSE06, without phonons or spin–orbit coupling, but for the values that name the coupling", "program": "dft", "known_error": "In our tests HSE06 closed several narrow gaps, of up to 0.3 eV, and an optical one of 0.75 eV. A zero can also be false where the real crystal has a lower symmetry."}, "notes": ["The calculation keeps the crystal's symmetry, so it could miss a gap that needs orbitals or charges to order, or atoms to pair."], "structure": {"cell": {"a": 8.092, "c": 20.75}, "sites": [["Y", "6c", 0, 0, 0.2653], ["Y", "18h", 0.1623, 0.8377, 0.594], ["Ge", "3a", 0, 0, 0], ["Te", "9d", 0.5, 0, 0.5], ["S", "9e", 0.5, 0, 0]], "relaxed_in": "r²SCAN+rVV10", "starting_structure": "a calculated one from the Alexandria database"}, "values": {"band_gap_eV": 0.0, "band_gap_with_spin_orbit_eV": 0.0}, "ground_state": {"method": "r²SCAN+rVV10", "program": "dft", "energy_above_hull_meV_per_atom": 54, "band_gap_eV": 0.0, "band_gap_with_spin_orbit_eV": 0.0, "magnetic_order": "none"}, "notes_on_the_results": {"notes": ["When HSE06 is made self-consistent with spin–orbit coupling, there is still no gap."]}, "run_times": {"this_property": ["HSE06 single point with band energies (15 atoms, 50 k-points, bands at 10 k-points): 53 s on 16 vCPUs (AMD EPYC).", "r²SCAN+SOC single point with band energies (15 atoms, 4×4×4 k-mesh, with a search for the band edges over many further k-points): 23 s on 16 vCPUs (AMD EPYC).", "HSE06+SOC single point with band energies (15 atoms, 50 k-points, bands at 4 k-points): 3.1 min on 32 vCPUs (AMD EPYC).", "r²SCAN single point, 2 runs (15 atoms): 9 s (3×3×3 k-mesh) and 30 s (6×6×6 k-mesh) on 4 vCPUs (AMD EPYC).", "r²SCAN single point with band energies (15 atoms, 5×5×5 k-mesh, bands at 65 k-points): 11 s on 16 vCPUs (AMD EPYC).", "Together these used 2.1 vCPU-hours."]}}